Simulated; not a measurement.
{"formula": "C7H6Cu2I2N2", "space_group": "P2_1/c", "property": "Bader charges", "method": {"name": "r²SCAN+rVV10, with Bader's analysis of the density", "program": "our DFT code", "known_error": "In our tests on over 100 crystals, our DFT code's and VASP's mean charges of an element differed by 0.01 e in the median, and by about 0.3 e at most, in perchlorates, where our DFT code's match a calculation with all the electrons."}, "notes": ["Sites are numbered by element in the order of the structure's list, and are given only where an element's atoms differ by 0.05 e or more.", "A Bader charge is not an oxidation state: in a salt it's usually smaller, and in an alloy it also counts how the atoms share the space.", "Our own script averages the atoms' charges, and gives any maximum of the density on a bond between two like atoms of a non-metal or metalloid to those atoms.", "The values leave out spin–orbit coupling.", "The remaining notes are on the crystal's structure and ground state.", "r²SCAN binds monovalent Cu in halides too weakly against divalent Cu and the metal, by 0.3 to 0.5 eV for each Cu atom in our tests against measurement. So it makes the real CuCl, CuBr and CuI unstable, and halides with less Cu too stable.", "r²SCAN+rVV10 puts Cu's and Ag's filled d levels too high, so such a compound's gap is typically 0.6 to 1.1 eV too narrow, and can close."], "structure": {"cell": {"a": 15.566, "b": 4.035, "c": 16.9, "beta": 110.39}, "sites": [["Cu", "4e", 0.0795, 0.0977, 0.2345], ["Cu", "4e", 0.1761, 0.5946, 0.2113], ["C", "4e", 0.1758, 0.6303, 0.549], ["C", "4e", 0.3082, 0.6538, 0.1159], ["C", "4e", 0.3138, 0.6965, 0.5426], ["C", "4e", 0.3842, 0.4962, 0.173], ["C", "4e", 0.3937, 0.699, 0.5236], ["C", "4e", 0.4644, 0.4971, 0.1549], ["C", "4e", 0.469, 0.6467, 0.0816], ["N", "4e", 0.2204, 0.6988, 0.1176], ["N", "4e", 0.2281, 0.5633, 0.5018], ["H", "4e", 0.1056, 0.5486, 0.5315], ["H", "4e", 0.2086, 0.0657, 0.9469], ["H", "4e", 0.3803, 0.1214, 0.7293], ["H", "4e", 0.3972, 0.5847, 0.4668], ["H", "4e", 0.467, 0.1382, 0.4302], ["H", "4e", 0.4751, 0.6225, 0.8019], ["I", "4e", 0.006, 0.1003, 0.3618], ["I", "4e", 0.2515, 0.1169, 0.3167]], "relaxed_in": "r²SCAN+rVV10", "starting_structure": "a measured one from the Crystallography Open Database"}, "values": {"mean_charges_e": {"Cu": 0.4, "C": 0.26, "N": -1.32, "H": 0.14, "I": -0.42}, "charges_of_unlike_sites_e": {"Cu1": 0.35, "Cu2": 0.46, "C1": 1.11, "C2": 0.41, "C3": 0.38, "C4": -0.02, "C5": 0.0, "C6": -0.02, "C7": -0.03, "H1": 0.12, "H2": 0.48, "H3": 0.07, "H4": 0.06, "H5": 0.05, "H6": 0.06}, "mean_basin_volumes_Å3": {"Cu": 14.5, "C": 10.2, "N": 14.2, "H": 6.1, "I": 41.5}}, "ground_state": {"method": "r²SCAN+rVV10", "program": "our DFT code", "energy_above_hull_meV_per_atom": 178, "magnetic_order": "none"}, "notes_on_the_results": {"notes": ["The remaining notes are on the crystal's structure and ground state.", "Its volume ends 6% smaller than in the measured structure from which it began. The calculation leaves out thermal and zero-point expansion."]}, "run_times": {"this_property": ["Our DFT code, r²SCAN+rVV10 single point with Bader charges (76 atoms, 40 k-points): 2.6 min on 16 vCPUs (Intel Xeon)."]}}